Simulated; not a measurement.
{"formula": "La2AcGaN4", "space_group": "Cmcm", "property": "refractive index and optical absorption", "method": {"name": "r²SCAN by independent particles, moved to HSE06's gap, without excitons, local fields, phonons or spin–orbit coupling", "program": "dft", "known_error": "In our tests on 54 crystals with direct gaps over 1.2 eV, it missed the refractive index measured below the gap by 3% on average, while Abbe numbers were about a quarter too high, and absorption near the edge was often only half the measured."}, "notes": ["r²SCAN misplaces the f levels of La, so the transitions from or to them are unreliable.", "The onsets share the error of HSE06's gap. In our tests on 150 semiconductors to which it gave 1 to 4 eV, HSE06 missed the measured gap by 0.3 eV on average, and was up to about 1 eV too narrow in ionic ones.", "Coordinates of k are in the reciprocal axes of the conventional cell."], "caution": "Some of these results are doubtful; see the notes after them.", "structure": {"cell": {"a": 3.635, "b": 12.2, "c": 12.452}, "sites": [["La", "8f", 0, 0.369, 0.0455], ["Ga", "4c", 0, 0.8278, 0.25], ["Ac", "4c", 0, 0.1014, 0.25], ["N", "4a", 0, 0, 0], ["N", "4c", 0, 0.4269, 0.25], ["N", "8f", 0, 0.2702, 0.629]], "relaxed_in": "r²SCAN", "starting_structure": "a calculated one from the Alexandria database"}, "values": {"refractive_index_at_long_wavelengths": 2.67, "electronic_permittivity": 7.14, "refractive_index_at_589_nm": 2.91, "refractive_index_at_589_nm_by_polarisation": {"along a": 2.93, "along b": 3.04, "along c": 2.77}, "birefringence_at_long_wavelengths": 0.123, "birefringence_at_589_nm": 0.27, "abbe_number": null, "onset_of_direct_absorption_at_1_per_μm_eV": 1.81, "onset_above_band_gap_eV": 0.58, "onset_of_direct_absorption_at_10_per_μm_eV": 3.17, "direct_absorption_at_589_nm_per_μm": 2.4, "efficiency_of_an_ideal_solar_cell_0.5_μm_thick_by_direct_absorption_percent": 16.1}, "ground_state": {"method": "r²SCAN", "program": "dft", "energy_above_hull_meV_per_atom": 58, "magnetic_order": "none"}, "notes_on_the_results": {"notes": ["Every transition is moved up by 0.54 eV, which makes the least direct gap 1.61 eV, as in HSE06. The band gap in HSE06 is 1.23 eV, and without phonons nothing is absorbed between the two.", "The transition across r²SCAN's least direct gap, at a point near k = (0, 0.89, 0), is weak: its Kane energy 2|p|²/m is 0.09 eV, as a mean over polarisations (0.00 along a, 0.00 along b and 0.26 along c). The first transition at that point whose mean Kane energy is 1 eV or more lies 1.05 eV higher.", "Some polarisation reaches 1 per μm at 1.75 eV, and at 2.00 eV all of them do, a spread of 0.26 eV. By axis, it is first reached at 1.76 eV along a, 2.00 eV along b and 1.75 eV along c.", "Up to 9 eV, the mean ε₂, smoothed by 0.1 eV, has peaks of 8.8 at 5.5 eV and 7.7 at 7.2 eV.", "Light of 589 nm lies above the direct gap, so the index there is the real part of a complex one, which we haven't tested and which can change fast with the wavelength. The mean index rises by 0.1251 from 656 to 486 nm, for an Abbe number of 15.3, which doesn't count, since the crystal absorbs at or near those wavelengths.", "Sunlight (AM1.5G) offers 38.7 mA/cm² above the band gap of 1.23 eV, of which a film 500 nm thick on a mirror, with no reflection at its front, absorbs 19.2 by direct transitions. With only the radiative loss of a perfect absorber with that gap, a film's efficiency would be 16.1%. With so indirect a gap a real film also absorbs with a phonon's help, as silicon does, and could be far more efficient.", "Spin–orbit coupling, which is left out, narrows the band gap by 0.10 eV, but hardly changes the least direct one.", "The remaining notes are on the crystal's structure and ground state.", "At its size, the gap in r²SCAN is typically 20 to 40% too narrow, by our tests, and can be under half the real one."]}, "run_times": {"this_property": ["HSE06 single point with band energies (16 atoms, 96 k-points, bands at 2 k-points): 65 s on 32 vCPUs (Intel Xeon).", "r²SCAN single point with independent-particle optics, 2 runs (16 atoms, 180 k-points): 89 s (1 k-point for the optics, 94 empty bands) and 35 min (128 empty bands, k·p interpolation between the k-points) on 4 vCPUs (Intel Xeon).", "Together these used 3.0 vCPU-hours."]}}